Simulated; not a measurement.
{"formula": "Y2Co2SnC", "space_group": "Immm", "property": "plasma frequency and Fermi velocity", "method": {"name": "r²SCAN", "program": "The DFT code and BoltzTraP2 26.3.1", "known_error": "In our tests on 28 metals, its plasma frequencies missed the measured ones by 13% in the median and were mostly too high, most of all in the magnets Fe and FeSn, at 1.7 and 2.6 times the measured."}, "notes": ["BoltzTraP2 interpolated the bands from 331 irreducible k-points. The sums over the Fermi surface are at 300 K, without spin–orbit coupling. The plasma frequency is Drude's, unscreened. All electrons are taken to have one mean free path λ, which isn't calculated. Correlations that make electrons heavier are left out.", "The remaining notes are on the crystal's structure and ground state.", "r²SCAN puts the magnetic metals Cr, Fe and Co too low in energy beside many of their compounds, so one that has been made can seem unstable, most of all where that element is among its competing phases."], "structure": {"cell": {"a": 4.136, "b": 6.23, "c": 8.435}, "sites": [["Y", "4i", 0, 0, 0.3065], ["Co", "4g", 0, 0.224, 0], ["Sn", "2b", 0, 0.5, 0.5], ["C", "2d", 0.5, 0, 0.5]], "relaxed_in": "r²SCAN", "starting_structure": "a calculated one, made by putting other elements into a structure from the Materials Project or the Crystallography Open Database and relaxing it with the learned potential PET-OMat"}, "values": {"plasma_frequency_eV": 3.23, "rms_fermi_velocity_1e5_m_per_s": 3.49, "resistivity_times_mean_free_path_1e-16_ohm_m2": 18.0, "lowest_plasma_frequency_eV": 2.77, "highest_plasma_frequency_eV": 3.82, "resistivity_times_mean_free_path_along_best_axis_1e-16_ohm_m2": 14.4, "resistivity_times_mean_free_path_along_worst_axis_1e-16_ohm_m2": 21.5}, "ground_state": {"method": "r²SCAN", "program": "dft", "energy_above_hull_meV_per_atom": 120, "magnetic_order": "none"}, "notes_on_the_results": {"notes": ["The plasma frequency is 3.82 eV along a, 3.01 along b and 2.77 along c, with a root mean square of 3.23. On their own k-mesh, these sums have 0.59 states per eV and atom at the Fermi level.", "The resistivity times λ is 14.4 × 10⁻¹⁶ Ω m² along a, 19.7 along b and 21.5 along c, with a harmonic mean of 18.0."]}, "run_times": {"this_property": ["r²SCAN single point with band energies (6 atoms, 576 k-points, bands at 112 k-points): 22 s on 4 vCPUs (Intel Xeon).", "r²SCAN single point with band energies, 2 runs (6 atoms, 576 k-points): 7 s (bands at 331 k-points) and 11 s (bands at 320 k-points) on 16 vCPUs (Intel Xeon).", "BoltzTraP2, band interpolation and Boltzmann transport, 2 runs (6 atoms, 5 bands): 4 s (112 irreducible k-points) and 5 s (331 irreducible k-points) on 4 vCPUs (AMD EPYC).", "Together these used 6.9 vCPU-minutes."]}}